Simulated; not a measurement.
{"formula": "CaCO3", "space_group": "R-3c", "property": "dielectric response", "method": {"name": "r²SCAN perturbation theory, at 0 K", "program": "dft", "known_error": "In our tests against measurements, in r²SCAN, electronic permittivities of main-group and closed-shell compounds were typically 4% too high (65 crystals), and static ones under 20 were 4% off (85, mostly measured at room temperature)."}, "notes": ["The indices and the reflectance, at normal incidence, hold well below the gap and above the vibrations, and the polarisability is by Clausius and Mossotti's relation. A single permittivity is a mean over directions, and the single index and the reflectance follow from the mean electronic permittivity. The principal indices are listed lowest first, and the birefringence is their spread.", "Tensors have x along a and y in the plane of a and b, and a Born tensor is that of the atom at its site's listed position, with a row for each direction of the field.", "The listed frequencies are harmonic, at Γ and transverse, with each degenerate set given once. Stability away from Γ wasn't calculated.", "The remaining notes are on the crystal's structure and ground state.", "The gap in r²SCAN is typically 20 to 30% too narrow, by our tests."], "structure": {"cell": {"a": 5.003, "c": 16.966}, "sites": [["Ca", "6b", 0, 0, 0], ["C", "6a", 0, 0, 0.25], ["O", "18e", 0.2571, 0, 0.25]], "relaxed_in": "r²SCAN", "starting_structure": "a calculated one from the Materials Project"}, "values": {"static_permittivity": 8.45, "electronic_permittivity": 2.63, "ionic_permittivity": 5.82, "refractive_index": 1.62, "principal_refractive_indices": [1.504, 1.675, 1.675], "birefringence": 0.171, "reflectance_below_the_gap": 0.056, "electronic_polarisability_Å3_per_formula_unit": 5.14, "static_permittivity_tensor": [[8.85, 0, 0], [0, 8.85, 0], [0, 0, 7.64]], "electronic_permittivity_tensor": [[2.81, 0, 0], [0, 2.81, 0], [0, 0, 2.26]], "born_charges_e": [{"site": "Ca", "mean": 2.46, "tensor": [[2.49, 0.2, 0], [-0.2, 2.49, 0], [0, 0, 2.39]]}, {"site": "C", "mean": 2.26, "tensor": [[3.24, 0, 0], [0, 3.24, 0], [0, 0, 0.32]]}, {"site": "O", "mean": -1.57, "tensor": [[-2.58, 0, 0], [0, -1.24, -0.21], [0, -0.2, -0.9]]}], "infrared_active_frequencies_cm-1": [98, 101, 224, 297, 308, 708, 859, 1411], "permittivity_that_each_adds": [1.21, 1.68, 0.65, 1.29, 0.56, 0.01, 0.03, 0.4], "other_optical_frequencies_cm-1": [160, 177, 285, 290, 317, 709, 865, 1094, 1095, 1443], "highest_polar_longitudinal_frequency_cm-1": 1560}, "measured": ["The measured highest Raman-active phonon that isn't an LO mode is 1440 cm⁻¹, by Raman spectroscopy, on a powder (Kim et al., RSC Advances, 2023).", "The measured static permittivity is 8.84, at 900 MHz, at room temperature, by matching to immersion liquids, on a powdered mineral (Church et al., Bureau of Mines Report of Investigations 9194, 1988).", "The measured static permittivity is 8.31, along c (quoted by Boström et al., arXiv:2309.08240, 2023).", "The measured static permittivity is 8.68, in the basal plane (quoted by Boström et al., arXiv:2309.08240, 2023).", "The measured electronic permittivity is 2.17, along c, by far-infrared reflectance (quoted by Janovec et al., 2025).", "The measured electronic permittivity is 2.63, in the basal plane, by far-infrared reflectance (quoted by Janovec et al., 2025).", "The measured refractive index is 1.486, for light of 589 nm polarised along c, on a single crystal (quoted by Winchell and Meek, 1947).", "The measured refractive index is 1.658, for light of 589 nm polarised in the basal plane, on a single crystal (quoted by Winchell and Meek, 1947).", "A measured frequency includes anharmonicity, which a harmonic one leaves out, and a mode that the measurement doesn't see can lie higher.", "A static permittivity can change greatly with temperature where a phonon is soft.", "An index that is measured with visible or near-infrared light lies above its long-wavelength limit, and the more so the nearer the light is to the gap.", "Measured: electronic permittivity 2.683 (calcite, in the basal plane, extrapolated from visible refractive index, refractive index dispersion).", "Measured on CaCO3 (calcite, R-3c): highest zone-centre phonon 1440 cm⁻¹ (powder, film, micro-Raman).", "Measured: refractive index 1.63 (average, white pigment).", "Measured: refractive index 1.6 (powder, chalk).", "Measured: size of the birefringence 0.172 (calcite, optically negative).", "Measured: size of the birefringence 0.17 (calcite, single crystal, visible light).", "Measured: static permittivity 8 (calcite, typical rounded value, at MHz to GHz).", "Measured: static permittivity 8.2 (293 K)."], "ground_state": {"method": "r²SCAN", "program": "dft", "energy_above_hull_meV_per_atom": 0, "magnetic_order": "none"}, "notes_on_the_results": {"notes": ["Of the 5.82 that the ions add to the mean permittivity, 1.68 comes from the vibration at 101 cm⁻¹ (kinetic energy 72% O and 27% Ca), 1.29 from that at 297 cm⁻¹ (52% O and 43% Ca) and 1.21 from that at 98 cm⁻¹ (79% O and 19% Ca). The polar vibrations' mean frequency, weighted by what each adds and taken over inverse squares, is 134 cm⁻¹.", "The lowest optical vibration's kinetic energy is 79% O and 19% Ca, and the highest one's 74% C and 26% O.", "The structure's symmetry forbids piezoelectricity.", "The remaining notes are on the crystal's structure and ground state.", "The crystal's relaxation began in space group P2_1/c with 20 atoms in the primitive cell, and ended within 0.03 Å of the higher symmetry of space group R-3c."]}, "run_times": {"this_property": ["r²SCAN DFPT Γ-point phonons, permittivity and Born charges with their ground state (10 atoms, 108 k-points, further k-points of its own for the field's response): 12 s on 16 vCPUs (AMD EPYC)."]}}